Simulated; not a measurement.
{"formula": "C14H24FeKN8", "space_group": "I4/m", "property": "band gap and magnetic moments under pressure", "method": {"name": "r²SCAN+rVV10, from cells of slightly less and more volume with the shape and atoms relaxed, at 0 K", "program": "dft", "known_error": "In our tests of r²SCAN on nine mostly stiff crystals without moments, the gap's dE/d ln V was on average 1.0 eV from the measured one and its dE/dP 7 meV per GPa, though a soft crystal's error per GPa can be many times that, and those tests say nothing of a magnet's slopes."}, "notes": ["The remaining notes are on the crystal's structure and ground state.", "Without a U, the gap in r²SCAN+rVV10 of a compound with moments on an open d shell can be several times too narrow.", "r²SCAN+rVV10 can choose the wrong magnetic order, or give one to a crystal that really has none."], "caution": "Some of these results are doubtful; see the notes after them.", "structure": {"cell": {"a": 8.65, "c": 11.975}, "sites": [["K", "2a", 0, 0, 0], ["Fe", "2b", 0, 0, 0.5], ["C", "4e", 0, 0, 0.3386], ["C", "8h", 0.3206, 0.3683, 0], ["C", "16i", 0.0818, 0.614, 0.1779], ["N", "4d", 0, 0.5, 0.25], ["N", "4e", 0, 0, 0.2413], ["N", "8h", 0.214, 0.2855, 0], ["H", "16i", -0.0028, 0.6682, 0.1232], ["H", "16i", 0.0523, 0.3324, 0.3707], ["H", "16i", 0.1358, 0.7, 0.2314]], "relaxed_in": "r²SCAN+rVV10", "starting_structure": "a measured one from the Crystallography Open Database"}, "values": {"gap_slope_with_pressure_meV_per_GPa": -13.7, "gap_slope_with_log_volume_eV": 0.27, "least_direct_gap_slope_with_log_volume_eV": 0.28, "log_moment_slope_with_log_volume": null, "hydrostatic_bulk_modulus_GPa": 19.8}, "ground_state": {"method": "r²SCAN+rVV10", "program": "dft", "energy_above_hull_meV_per_atom": 189, "band_gap_eV": 0.95, "magnetic_order": "ferromagnetic", "kind_of_order_is_decided_in_this_method": false}, "notes_on_the_results": {"notes": ["With 2% less and more volume (steps of 0.02 in ln V), and the shape and atoms relaxed, in the same magnetic order, the pressure changes by +0.42 and −0.37 GPa, which is a bulk modulus of 19.8 GPa. Each 1% of volume changes a by 0.41% and c by 0.18%.", "The r²SCAN+rVV10 gap changes by −5 meV when squeezed and by +5 meV when stretched, so dE/d ln V is 0.27 eV and dE/dP is −13.7 meV per GPa.", "The gap stays direct, so the least direct gap has nearly the same slope.", "The moments are too weak for a slope, at 0.030 μB per atom. From the squeezed cell to the stretched one, the integral of the spin density's size is 0.030, 0.030 and 0.030 μB per atom.", "Its elastic constants didn't settle whether the structure is mechanically stable, and these results are for it with its symmetry kept.", "A slope of under 1 eV in the volume is within the method's error, so even its sign is unsure.", "The remaining notes are on the crystal's structure and ground state.", "Its volume ends 6% smaller than in the measured structure from which it began.", "The magnetic order is undecided, since the lowest states are too close to rank with confidence. The spins lie 8.6 Å or more apart and hardly couple, so they would be paramagnetic at all but the lowest temperatures.", "A distortion to a lower symmetry shifts atoms by up to 0.05 Å, which is averaged out in the structure that is given."]}, "run_times": {"this_property": ["r²SCAN+rVV10 relaxation in a fixed cell, 7 runs (48 atoms, 96 k-points, spin-polarised): from 40 s (1 step) to 1.8 min (7 steps) on 16 vCPUs (AMD EPYC), summing to 9.4 min.", "r²SCAN+rVV10 single point with band energies, 3 runs (48 atoms, 96 k-points, spin-polarised): from 36 s to 40 s (both of those: bands at 33 k-points) on 16 vCPUs (AMD EPYC), summing to 1.9 min.", "Together these used 3.0 vCPU-hours."]}}